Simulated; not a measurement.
{"formula": "Nb0.222Ta0.778S3", "space_group": "P2_1/m", "property": "random alloy", "of": {"alloy": "Nb1-xTaxS3", "x": 0.778}, "method": {"name": "r²SCAN+rVV10 on a special quasirandom cell of 72 atoms, at 0 K and without the entropy of mixing", "program": "The DFT code, and icet 4.0 for the arrangement", "known_error": "We have no test on such alloys, and in our tests on eight alloys of two metals, the mixing energy missed the measured or fitted one by 17 meV per atom on average, and by 48 in Cu–Au."}, "notes": ["In our tests two codes' mixing energies differed by up to 1.3 meV per atom, which here would be 0.03 eV in the interaction parameter.", "Neither end member was found to have moments, and the cell was calculated without spin.", "The cell holds only 4 Nb atoms, so it is a rough stand-in for a random alloy.", "The distances are means over each shared site's 8 nearest atoms.", "Nb could take 3 kinds of site, and which it prefers wasn't sought.", "The formation energy is relative to bcc Nb, bcc Ta and orthorhombic S₈."], "values": {"mixing_energy_meV_per_atom": -0.3, "interaction_parameter_eV_per_shared_site": -0.007, "formation_energy_eV_per_atom": -0.967, "density_g_per_cm3": 5.7, "volume_Å3_per_atom": 18.76, "volume_above_vegards_law_percent": 0.0, "mean_nearest_neighbour_distances_Å": {"Nb–S": 2.56, "Ta–S": 2.54}}, "structure": {"cell": {"a": 9.564, "b": 3.352, "c": 14.74, "beta": 107.65}, "sites": [[{"Nb": 0.222, "Ta": 0.778}, "2e", 0.0245, 0.25, 0.3815], [{"Nb": 0.222, "Ta": 0.778}, "2e", 0.3388, 0.25, 0.041], [{"Nb": 0.222, "Ta": 0.778}, "2e", 0.3945, 0.25, 0.7027], ["S", "2e", 0.1264, 0.25, 0.5644], ["S", "2e", 0.4049, 0.25, 0.2239], ["S", "2e", 0.4612, 0.25, 0.906], ["S", "2e", 0.5847, 0.25, 0.4156], ["S", "2e", 0.7713, 0.25, 0.2534], ["S", "2e", 0.7713, 0.25, 0.5992], ["S", "2e", 0.8257, 0.25, 0.069], ["S", "2e", 0.8399, 0.25, 0.9314], ["S", "2e", 0.9336, 0.25, 0.7341]], "relaxed_in": "r²SCAN+rVV10", "starting_structure": "one between the relaxed NbS3 and TaS3, both begun in the structure of NbS3, which is a calculated one from the Materials Project"}, "ground_state": {"method": "r²SCAN+rVV10", "program": "dft", "energy_above_hull_meV_per_atom": 0}, "notes_on_the_results": {"notes": ["The mixing energy takes the end members on the cell's own k-points, and would be −0.2 meV per atom with them on their usual meshes. In our tests on small cells of metals, the k-points left errors of up to 4 meV per atom in the mixing energy.", "The structure is the supercell's average, in NbS3's symmetry, and the atoms lie up to 0.08 Å from its sites. A learned potential took the relaxation's first steps, and DFT finished it."]}, "run_times": {"this_property": ["r²SCAN+rVV10 single point, 4 runs (24 atoms): from 7 s (72 k-points, light settings) to 13 s (72 k-points, spin-polarised, light settings) on 16 vCPUs (AMD EPYC), summing to 43 s.", "r²SCAN+rVV10 relaxation, 2 runs (24 atoms): 26 s (84 k-points, 9 steps) and 28 s (192 k-points, 6 steps) on 16 vCPUs (AMD EPYC).", "r²SCAN+rVV10 single point with band energies (24 atoms, 96 k-points, bands at 162 k-points): 18 s on 16 vCPUs (AMD EPYC).", "The learned potential PET-MAD, first guess at the structure, which DFT may not use (24 atoms): 18 s on 4 vCPUs (AMD EPYC).", "r²SCAN+rVV10 single point, 8 runs: from 7 s (24 atoms, 72 k-points, light settings) to 2.4 min (72 atoms, 72 k-points) on 16 vCPUs (AMD EPYC), summing to 4.2 min.", "r²SCAN+rVV10 relaxation, 5 runs: from 14 s (24 atoms, 30 k-points, 7 steps) to 3.3 min (72 atoms, 36 k-points, 8 steps) on 16 vCPUs (AMD EPYC), summing to 5.1 min.", "r²SCAN+rVV10 single point with band energies (24 atoms, 96 k-points, bands at 162 k-points): 22 s on 16 vCPUs (AMD EPYC).", "The learned potential PET-MAD, relaxations of the shaken end members, with the choice of their supercell (72 atoms): 75 s on 4 vCPUs (AMD EPYC).", "icet and the learned potential PET-MAD, search for a special quasirandom structure, and its relaxation to start DFT from (72 atoms): 96 s on 4 vCPUs (AMD EPYC).", "r²SCAN+rVV10 relaxation, unconverged (72 atoms, 36 k-points, 7 steps): 3.9 min on 16 vCPUs (AMD EPYC).", "Together these used 4.3 vCPU-hours.", "Its runs, timed or not, include those on its pure end members."]}}